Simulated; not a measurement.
{"formula": "InGaS3", "space_group": "Cmc2_1", "property": "point defect", "of": {"defect": "Ga vacancy"}, "method": {"name": "r²SCAN+rVV10 supercell at one k-point, searched from several starting structures in PBEsol, corrected for its size, and set against HSE06's band edges", "program": "VASP 6.6.1, with our DFT code for the band edges and the permittivity, and pydefect 0.10.1 for the correction", "known_error": "This sort of defect wasn't checked systematically, but donors' levels deeper than 0.1 eV were 0.4 eV from measured ones on average, and anion vacancies' 0.6 eV, and localised holes were up to 0.8 eV too deep; formation energies were 0.5 eV off for Schottky and Frenkel pairs, nearly all in halides, and a like calculation of neutral oxygen vacancies was 0.8 eV off."}, "notes": ["Charges from +3 to −3 were calculated, in a supercell of 50 atoms whose images lie 9.7 Å apart. There, at one mean-value k-point, away from Γ, VASP relaxed 45 defect structures with PBEsol, and then, with r²SCAN+rVV10, the best at each charge that the defect held. A relaxation stops, often at its first step in the second functional, once it is predicted to gain under 4 meV more in the first or 8 meV in the second, and that gain is counted. One that runs out of steps may have up to 50 meV left. The size correction (after Kumagai and Oba) uses a static permittivity of 6.7 to 12.6 by axis.", "At a charge of −1 or above, the vacancy's holes can bond the anions around it in many ways. So further starting structures brought those anions together, or moved one towards the empty site. The most promising new structures, if any, were also relaxed in r²SCAN+rVV10, and count where it finds them clearly lower. A still lower one isn't ruled out.", "The remaining notes are on the crystal's structure and ground state.", "The gap in r²SCAN+rVV10 is typically 20 to 30% too narrow, by our tests."], "caution": "Some of these results are doubtful; see the notes after them.", "structure": {"cell": {"a": 3.763, "b": 19.235, "c": 6.157}, "sites": [["In", "4a", 0, 0.1667, 0], ["Ga", "4a", 0, 0.3856, 0.0555], ["S", "4a", 0, 0.0646, 0.7064], ["S", "4a", 0, 0.2797, 0.2402], ["S", "4a", 0, 0.3969, 0.6948]], "relaxed_in": "r²SCAN+rVV10", "starting_structure": "a calculated one from the Materials Project"}, "values": {"host_band_gap_eV": 2.77, "stable_charges": [3, 1, -1, -2, -3], "further_charges_may_be_stable": true, "transition_levels": [{"charges": "+3/+1", "above_valence_band_eV": 0.7, "below_conduction_band_eV": 2.07}, {"charges": "+1/-1", "above_valence_band_eV": 1.58, "below_conduction_band_eV": 1.19}, {"charges": "-1/-2", "above_valence_band_eV": 1.73, "below_conduction_band_eV": 1.04}, {"charges": "-2/-3", "above_valence_band_eV": 1.88, "below_conduction_band_eV": 0.89, "kind": "hole localised at the defect"}], "formation_energy_with_fermi_level_at_valence_band_top_eV": {"+3": -0.65, "+2": 0.08, "+1": 0.75, "0": 2.62, "-1": 3.92, "-2": 5.65, "-3": 7.53}, "formation_energy_with_fermi_level_in_mid_gap_eV": 2.14, "growth_for_these_energies": {"favours_the_defect": "most", "chemical_potentials_from_elements_at_0_K_eV": {"Ga": -2.08}, "in_equilibrium_with": ["elemental S", "solid In₂S₃ from the Materials Project"]}, "opposite_growth": {"chemical_potentials_from_elements_at_0_K_eV": {"Ga": -0.49}, "in_equilibrium_with": ["solid GaS from the Materials Project", "solid InS from the Materials Project"], "adds_to_formation_energy_eV": 1.59}, "unpaired_electrons": {"+3": 0, "+1": 0, "-1": 0, "-2": 1, "-3": 0}, "capture_of_a_carrier": {"charge_before": 0, "captures": "electron", "zero_phonon_line_eV": 1.47, "relaxation_energy_eV": 0.43, "mean_phonon_energy_meV": 29, "huang_rhys_factor": null, "classical_barrier_to_nonradiative_capture_eV": null, "emission_peak_if_radiative_eV": 1.04, "emission_width_at_300_K_eV": 0.37}}, "ground_state": {"method": "r²SCAN+rVV10", "program": "our DFT code", "energy_above_hull_meV_per_atom": 0, "magnetic_order": "none"}, "notes_on_the_results": {"notes": ["Aligned by the mean electrostatic potential, HSE06's valence-band top lies 0.38 eV below r²SCAN+rVV10's, and its conduction-band bottom 0.14 eV above r²SCAN+rVV10's, whose gap is 2.26 eV with the supercell's settings. Unless it is said below, a deep level stays put while those edges move, so its depth changes by that edge's shift.", "The level (+3/+1) takes more than one electron at once, but there the charge +2 lies 0.02 eV higher, so near that a negative U isn't shown. The level (+1/−1) takes more than one electron at once (negative U), and there the charge 0 lies 0.29 eV higher. At the level (−2/−3) the hole is localised on a single S (one with 2 In neighbours). Its energy is taken from the orbital that it empties, in the distorted cell with that orbital filled, since r²SCAN would spread it out, and moves with the valence-band top from r²SCAN to HSE06.", "At a charge of −3, its 4 nearest S (at first 2.23 to 2.33 Å away) move by up to 0.6 Å outwards and 0.3 Å inwards. At a charge of −1, one S atom nearby moves 1.3 Å towards the site, and then has 1 S at 2.09 Å, while 2 other S atoms move 0.6 to 0.7 Å. At a charge of +1, one S atom nearby moves 2.9 Å, into the empty site, and then has 2 S at 2.09 Å. At a charge of +3, one S atom nearby moves 1.9 Å, into the empty site, and then has 2 S at 2.01 to 2.08 Å, while one other S atom moves 1.7 Å towards the site, and 4 atoms have between them formed 3 S–S bonds of 2.01 to 2.08 Å. At a charge of −2 the defect has the localised hole. 47% of its orbital is on one S, with 31% in all on two more S nearby. The first S's 2 bonds to In, of 2.42 Å, lengthen by 0.09 Å. The S moves 0.37 Å relative to those neighbours.", "At a charge of 0 the defect can capture an electron from the conduction-band bottom, which frees 1.47 eV. The atoms then move, by 2.9 amu^½ Å in mass-weighted distance, and give 0.43 eV to phonons, so the emission peaks at 1.04 eV. Of that relaxation, 0.14 eV is the correction for the cell's size, mostly for the ions' polarisation beyond it. The motion and its forces are only those within the cell. By the forces that set off that motion, the phonons' mean energy is 29 meV. That makes the band 0.26 eV wide at half its height in the cold, and 0.37 eV at 300 K. The classical barrier to capture and the Huang–Rhys factor are too sensitive to the small forces that were left on the initial structure to be given. Any error in HSE06's gap passes into these energies. This capture is at the level (0/−1), 1.30 eV above the valence-band top and 1.47 eV below the conduction-band bottom. That isn't among the levels above, since the state at a charge of 0 misses being stable by 0.29 eV where it comes nearest. In that state, with one unpaired electron and 69% of the atoms' spin on two S, one S atom nearby moves 1.5 Å towards the site, and then has 1 S at 2.04 Å. Stiff modes rule the phonons' mean energy, so a Huang–Rhys factor made from it would be a lower bound. In our tests in GaN, this method's emission peaks were 0.15 to 0.9 eV too low.", "With the Fermi level less than 0.22 eV above the valence-band top, or less than 0.26 eV below the conduction-band bottom, its energy is below zero, so it would form until it had pushed the Fermi level back.", "The size correction reaches 1.9 eV, so the energy at a charge of −3 is less sure. The charge −2 is stable by only 0.08 eV, which is within this method's error, so it may not be stable at all. Only the nearest neighbours are listed, so longer bonds may be left out. HSE06 often makes so wide a gap too narrow, by a few tenths of an eV or, in the widest, by over 2 eV, so levels may lie further from one edge or both than is given, and one just inside the true gap may be missed. The edges' error also passes into the formation energies of charged states, and of those with a shallow or localised carrier.", "The charge −1 is stable by only 0.10 eV, which is within this method's error, so it may not be stable at all."]}, "run_times": {"this_property": ["Our DFT code, r²SCAN single point, 2 runs (10 atoms): 9 s (40 k-points) and 22 s (200 k-points) on 4 vCPUs (AMD EPYC).", "Our DFT code, r²SCAN single point with band energies, 3 runs (10 atoms): from 12 s (40 k-points, bands at 14 k-points) to 25 s (40 k-points, bands at 63 k-points) on 4 vCPUs (AMD EPYC), summing to 50 s.", "Our DFT code, HSE06 single point with band energies (10 atoms, 48 k-points, bands at 4 k-points): 66 s on 16 vCPUs (AMD EPYC).", "Our DFT code, r²SCAN DFPT Γ-point phonons, permittivity and Born charges with their ground state (10 atoms, 60 k-points, further k-points of its own for the field's response): 38 s on 16 vCPUs (AMD EPYC).", "pydefect, finite-size charge corrections, 59 runs: 2 to 6 s each on 4 vCPUs, summing to 2.5 min.", "Its runs, timed or not, include those on the perfect crystal, and any on an element, but not those behind its hull of competing phases."]}}